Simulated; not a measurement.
{"formula": "C4H2ClN3O2", "space_group": "Pna2_1", "property": "effective masses", "method": {"name": "r²SCAN+rVV10 without spin–orbit coupling or phonons, as the bare bands' conductivity masses, averaged over each edge's carriers at 300 K", "program": "The DFT code and BoltzTraP2 26.3.1"}, "notes": ["A carrier's mass is the harmonic mean over directions.", "The distance to the next band is the least at one k-point, among the states within 0.1 eV of the edge.", "Values are capped at 50 mₑ. A heavier mass is only rough, and the interpolation's noise can make it far too light.", "Coordinates of k are in the reciprocal axes of the conventional cell.", "The remaining notes are on the crystal's structure and ground state.", "In a crystal of molecules, the gap in r²SCAN+rVV10 was typically 35 to 45% narrower than by G₀W₀ in our tests."], "structure": {"cell": {"a": 7.798, "b": 13.115, "c": 5.459}, "sites": [["C", "4a", 0.0694, 0.1331, 0], ["C", "4a", 0.0839, 0.8262, 0.1653], ["C", "4a", 0.1964, 0.9331, 0.4815], ["C", "4a", 0.2173, 0.884, 0.2584], ["H", "4a", 0.0959, 0.7854, -0.0065], ["H", "4a", 0.2025, 0.4794, 0.0597], ["O", "4a", 0.0001, 0.4297, 0.7354], ["O", "4a", 0.1159, 0.3575, 0.4181], ["N", "4a", 0.0498, 0.9244, 0.605], ["N", "4a", 0.0623, 0.1827, 0.7884], ["N", "4a", 0.1217, 0.3913, 0.6276], ["Cl", "4a", 0.2412, 0.6453, 0.6604]], "relaxed_in": "r²SCAN+rVV10", "starting_structure": "a measured one from the Crystallography Open Database"}, "values": {"electron_mass_mₑ": 4.3, "electron_masses_by_direction_mₑ": {"along c": 2.6, "along a": 3.2, "along b": "over 50"}, "electron_density_of_states_mass_mₑ": 9.2, "effective_density_of_conduction_states_at_300_K_per_cm3": 7e+20, "conduction_bottom_at": "zone-boundary point k = (0.5, 0.5, 0.5)", "distance_to_the_next_conduction_band_eV": 0.0, "hole_mass_mₑ": 8.5, "hole_masses_by_direction_mₑ": {"along c": 3.7, "along a": 13, "along b": "over 50"}, "hole_density_of_states_mass_mₑ": 10, "effective_density_of_valence_states_at_300_K_per_cm3": 8.4e+20, "valence_top_at": "zone-boundary point k = (0, 0.5, 0.5)", "distance_to_the_next_valence_band_eV": 0.0}, "ground_state": {"method": "r²SCAN+rVV10", "program": "dft", "energy_above_hull_meV_per_atom": 512, "magnetic_order": "none"}, "notes_on_the_results": {"notes": ["Electrons, whose edge lies at the zone-boundary point k = (0.5, 0.5, 0.5): 2.63 mₑ along c, 3.20 along a and 330 along b, with a harmonic mean of 4.32. Their density-of-states mass, with all bands and valleys, is 9.19 mₑ. Two bands meet at the edge, to within 5 meV.", "Holes, whose edge lies at the zone-boundary point k = (0, 0.5, 0.5): 3.73 mₑ along c, 12.6 along a and 160 along b, with a harmonic mean of 8.48. Their density-of-states mass, with all bands and valleys, is 10.4 mₑ. Two bands meet at the edge, to within 5 meV.", "The remaining notes are on the crystal's structure and ground state.", "Its volume ends 8% smaller than in the measured structure from which it began. The calculation leaves out thermal and zero-point expansion."], "on_the_method": {"known_error": "We have no test on crystals of molecules or on bands as narrow as its electrons' and holes', whose masses depend strongly on the functional, and whose real carriers often hop as small polarons."}}, "run_times": {"this_property": ["r²SCAN+rVV10 single point with band energies, 5 runs (48 atoms, 24 k-points): from 11 s (bands at 28 k-points) to 1.8 min (bands at 320 k-points) on 16 vCPUs (AMD EPYC), summing to 3.9 min.", "BoltzTraP2, band interpolation and Boltzmann transport (48 atoms, 8 bands, 143 irreducible k-points): 4 s on 4 vCPUs (AMD EPYC).", "Together these used 62 vCPU-minutes."]}}